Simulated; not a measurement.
{"formula": "Y2Ru2In3", "space_group": "C2/m", "property": "plasma frequency and Fermi velocity", "method": {"name": "r²SCAN", "program": "The DFT code and BoltzTraP2 26.3.1", "known_error": "In our tests on 28 metals, its plasma frequencies missed the measured ones by 13% in the median and were mostly too high, most of all in the magnets Fe and FeSn, at 1.7 and 2.6 times the measured."}, "notes": ["BoltzTraP2 interpolated the bands from 1014 irreducible k-points. The sums over the Fermi surface are at 300 K, without spin–orbit coupling. The plasma frequency is Drude's, unscreened. All electrons are taken to have one mean free path λ, which isn't calculated. Correlations that make electrons heavier are left out."], "structure": {"cell": {"a": 10.011, "b": 4.281, "c": 7.534, "beta": 110.88}, "sites": [["Y", "4i", 0.3484, 0, 0.2101], ["Ru", "4i", 0.363, 0, 0.8058], ["In", "2a", 0, 0, 0], ["In", "4i", 0.1347, 0, 0.4498]], "relaxed_in": "r²SCAN", "starting_structure": "a calculated one from the Alexandria database"}, "values": {"plasma_frequency_eV": 3.28, "rms_fermi_velocity_1e5_m_per_s": 3.99, "resistivity_times_mean_free_path_1e-16_ohm_m2": 19.7, "lowest_plasma_frequency_eV": 2.84, "highest_plasma_frequency_eV": 3.69, "resistivity_times_mean_free_path_along_best_axis_1e-16_ohm_m2": 16.5, "resistivity_times_mean_free_path_along_worst_axis_1e-16_ohm_m2": 25.7}, "ground_state": {"method": "r²SCAN", "program": "dft", "energy_above_hull_meV_per_atom": 35, "magnetic_order": "none"}, "notes_on_the_results": {"notes": ["The plasma frequency is 3.69 eV along b, 3.27 at 4° from c and 2.84 at 4° from the normal to the bc plane, with a root mean square of 3.28. On their own k-mesh, these sums have 0.56 states per eV and atom at the Fermi level.", "The resistivity times λ is 16.5 × 10⁻¹⁶ Ω m² along b, 19.1 at 6° from c and 25.7 at 6° from the normal to the bc plane, with a harmonic mean of 19.7."]}, "run_times": {"this_property": ["r²SCAN single point with band energies, 5 runs (7 atoms, 324 k-points): from 11 s (bands at 137 k-points) to 16 s (bands at 1,014 k-points) on 16 vCPUs (AMD EPYC), summing to 62 s.", "BoltzTraP2, band interpolation and Boltzmann transport, 3 runs (7 atoms, 5 bands): from 3 s (137 irreducible k-points) to 5 s (1,014 irreducible k-points) on 4 vCPUs (AMD EPYC), summing to 12 s.", "Together these used 17 vCPU-minutes."]}}